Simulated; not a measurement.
{"formula": "Ca6SbAs2I3", "space_group": "C2/m", "property": "Bader charges", "method": {"name": "r²SCAN+rVV10, with Bader's analysis of the density", "program": "our DFT code", "known_error": "In our tests on over 100 crystals, our DFT code's and VASP's mean charges of an element differed by 0.01 e in the median, and by about 0.3 e at most, in perchlorates, where our DFT code's match a calculation with all the electrons."}, "notes": ["A Bader charge is not an oxidation state: in a salt it's usually smaller, and in an alloy it also counts how the atoms share the space.", "Our own script averages the atoms' charges, and gives any maximum of the density on a bond between two like atoms of a non-metal or metalloid to those atoms.", "The values leave out spin–orbit coupling.", "The remaining notes are on the crystal's structure and ground state.", "The gap in r²SCAN+rVV10 is typically 20 to 30% too narrow, by our tests.", "With spin–orbit coupling a gap in r²SCAN+rVV10 is usually too narrow, so it needn't be nearer the real one than the gap without."], "structure": {"cell": {"a": 7.69, "b": 13.321, "c": 7.852, "beta": 109.03}, "sites": [["Ca", "4i", 0.2814, 0, 0.8013], ["Ca", "8j", 0.24, 0.1738, 0.1989], ["Sb", "2a", 0, 0, 0], ["As", "4g", 0, 0.3334, 0], ["I", "2d", 0, 0.5, 0.5], ["I", "4h", 0, 0.1662, 0.5]], "relaxed_in": "r²SCAN+rVV10", "starting_structure": "a calculated one from the Alexandria database"}, "values": {"mean_charges_e": {"Ca": 1.45, "Sb": -1.98, "As": -2.04, "I": -0.87}, "mean_basin_volumes_Å3": {"Ca": 15.2, "Sb": 51.3, "As": 43.7, "I": 50.1}}, "ground_state": {"method": "r²SCAN+rVV10", "program": "our DFT code", "energy_above_hull_meV_per_atom": 10, "magnetic_order": "none"}, "run_times": {"this_property": ["Our DFT code, r²SCAN+rVV10 single point with Bader charges (12 atoms, 108 k-points): 16 s on 16 vCPUs (Intel Xeon)."]}}